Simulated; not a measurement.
{"series": "HF through sheets with a divacancy", "what_changes": "the sheet", "about": "These values are gathered from the members' own records, and the series may have further members that aren't given here. A pair of members is compared in the methods that have both. The methods disagree on it if two put it in opposite orders, each by more than any stated margin, and it's otherwise too close to tell if one is within that margin. Signs are counted likewise. A percentage is null where the mean size is within the margin. Agreement between methods doesn't show that they're right.", "quantities": [{"quantity": "the lowest unbonded minimum that was found at the opening before any hump of the way through, from above, over the free gas and the empty sheet (negative where it binds), in eV", "methods_and_checks": ["Plane-wave PAW DFT in VASP 6.6.1, on a neutral, free-standing sheet. r²SCAN+rVV10 (in TaS₂ and NbS₂, rev-vdW-DF2) relaxed the minima and paths, which the learned potential PET-MAD-S 1.6 proposed, and the other functionals are single points at its structures. Energies are static, with no zero-point terms. This kind missed four of its five marks against measurements, in r²SCAN+rVV10, one of them only for want of two rates. The barriers out of bilayer silica's cage for Ar, Kr and Xe are 1% under, 11% over and 22% over those that we infer from release temperatures on Ru (Zhong et al., Adv. Funct. Mater. 29, 1806583), so their rise from Ar to Xe is 57% too steep. Ten wells on graphene are 19% deeper in all than values scaled from graphite's, and neon's twice as deep. Three wells' heights are within 4%. Of twelve measured limits on rates through perfect sheets, ten are met, and for two we have no rate. We found no measured barrier for a known vacancy, boundary or hole, so those are unchecked. The search can miss a lower path or minimum. Eight random cases were searched again, harder and from another seed: seven gave the same within 2 meV, and one a top 16% higher. In cells 1.8 times as large, three cases on graphene and h-BN had tops and wells within 7%. The other functionals are at the main one's lattice constant, so part of their spread is strain. In graphene and h-BN, RPBE gains about 0.8 eV for each Å by which the sheet's bonds lengthen in all, which can be most of a low barrier, and rev-vdW-DF2 a third of that. On the chalcogenides that turns the relaxations' noise into up to 0.01 eV, or all of helium's well. "], "members": [{"member": "graphene", "r²SCAN+rVV10": -0.199, "HSE06+D3(BJ)": -0.155, "rev-vdW-DF2": -0.172, "RPBE+D3(0)": -0.174}, {"member": "monolayer h-BN", "r²SCAN+rVV10": -0.37, "HSE06+D3(BJ)": -0.28, "rev-vdW-DF2": -0.32, "RPBE+D3(0)": -0.31}], "agreement": {"margin": 0.02, "all methods": {"on_each_member's_sign": {"agree": 2, "disagree": 0}, "on_each_pair's_order": {"agree": 1, "disagree": 0}}, "HSE06+D3(BJ) against r²SCAN+rVV10": {"on_each_member's_sign": {"agree": 2, "disagree": 0}, "on_each_pair's_order": {"agree": 1, "disagree": 0}, "mean_difference": 0.067, "mean_absolute_difference_as_percent_of_the_mean_size": 23.6, "mean_absolute_difference_in_changes_between_members_as_percent_of_their_mean_size": 26.9}, "rev-vdW-DF2 against r²SCAN+rVV10": {"on_each_member's_sign": {"agree": 2, "disagree": 0}, "on_each_pair's_order": {"agree": 1, "disagree": 0}, "mean_difference": 0.0385, "mean_absolute_difference_as_percent_of_the_mean_size": 13.5, "mean_absolute_difference_in_changes_between_members_as_percent_of_their_mean_size": 13.5}, "RPBE+D3(0) against r²SCAN+rVV10": {"on_each_member's_sign": {"agree": 2, "disagree": 0}, "on_each_pair's_order": {"agree": 1, "disagree": 0}, "mean_difference": 0.0425, "mean_absolute_difference_as_percent_of_the_mean_size": 14.9, "mean_absolute_difference_in_changes_between_members_as_percent_of_their_mean_size": 20.5}}}]}